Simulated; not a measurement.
{"formula": "AgMg2AlTe4", "space_group": "I-42m", "property": "point defect", "of": {"defect": "F on Te's site"}, "method": {"name": "r²SCAN+rVV10 supercell at one k-point, searched from several starting structures in PBEsol, corrected for its size, and set against HSE06's band edges", "program": "VASP 6.6.1, with our DFT code for the band edges and the permittivity, and pydefect 0.10.1 for the correction", "known_error": "Twenty donors' levels were 0.15 eV from measured ones on average, but the seven deeper than 0.1 eV were 0.4 off and the worst 1.4; formation energies were 0.5 eV off for Schottky and Frenkel pairs, nearly all in halides, and a like calculation of neutral oxygen vacancies was 0.8 eV off."}, "notes": ["Charges from +1 to −3 were calculated, in a supercell of 48 atoms whose images lie 11.9 Å apart. There, at one mean-value k-point, away from Γ, VASP relaxed 19 defect structures with PBEsol, and then, with r²SCAN+rVV10, the best at each charge that the defect held. A relaxation stops, often at its first step in the second functional, once it is predicted to gain under 4 meV more in the first or 8 meV in the second, and that gain is counted. One that runs out of steps may have up to 50 meV left. The size correction (after Kumagai and Oba) uses a static permittivity of 8.0 to 8.1 by axis.", "F₂ is taken as no richer than at 1000 K and 1 bar, and all else is at 0 K.", "The remaining notes are on the crystal's structure and ground state.", "r²SCAN+rVV10 puts Cu's and Ag's filled d levels too high, so such a compound's gap is typically 0.6 to 1.1 eV too narrow, and can close.", "With spin–orbit coupling a gap in r²SCAN+rVV10 is usually too narrow, so it needn't be nearer the real one than the gap without."], "caution": "Some of these results are doubtful; see the notes after them.", "values": {"host_band_gap_eV": 2.68, "stable_charges": [1, -1], "transition_levels": [{"charges": "+1/-1", "above_valence_band_eV": 1.4, "below_conduction_band_eV": 1.27}], "formation_energy_with_fermi_level_at_valence_band_top_eV": {"+1": 0.97, "0": 2.69, "-1": 3.78, "-2": 6.76, "-3": 10.0}, "formation_energy_with_fermi_level_in_mid_gap_eV": 2.31, "growth_for_these_energies": {"favours_the_defect": "most", "chemical_potentials_from_elements_at_0_K_eV": {"F": -4.99, "Te": -0.42}, "in_equilibrium_with": ["the phases into which the crystal would decompose, in its place", "elemental Ag", "solid MgTe from the Materials Project", "solid AgAlTe₂ from the Materials Project", "solid MgF₂ from the Materials Project", "solid MgAl₂Te₄ (structure by analogy)"]}, "capture_of_a_carrier": {"charge_before": 0, "captures": "electron", "zero_phonon_line_eV": 1.59, "relaxation_energy_eV": 0.52, "mean_phonon_energy_meV": 26, "huang_rhys_factor": 19.9, "classical_barrier_to_nonradiative_capture_eV": 0.54, "emission_peak_if_radiative_eV": 1.06, "emission_width_at_300_K_eV": 0.4}}, "structure": {"cell": {"a": 6.402, "c": 12.414}, "sites": [["Ag", "2a", 0, 0, 0], ["Mg", "4d", 0, 0.5, 0.25], ["Al", "2b", 0, 0, 0.5], ["Te", "8i", 0.2378, 0.2378, 0.3794]], "relaxed_in": "r²SCAN+rVV10", "starting_structure": "a calculated one from the Alexandria database"}, "ground_state": {"method": "r²SCAN+rVV10", "program": "our DFT code", "energy_above_hull_meV_per_atom": 6, "magnetic_order": "none"}, "notes_on_the_results": {"notes": ["Aligned by the mean electrostatic potential, HSE06's valence-band top lies 0.31 eV below r²SCAN+rVV10's, and its conduction-band bottom 0.07 eV above r²SCAN+rVV10's, whose gap is 2.30 eV with the supercell's settings. These values leave out spin–orbit coupling, which narrows the ground state's gap by 0.19 eV. Unless it is said below, a deep level stays put while those edges move, so its depth changes by that edge's shift.", "The level (+1/−1) takes more than one electron at once (negative U), and there the charge 0 lies 0.32 eV higher.", "At a charge of +1, it has 1 Al at 1.79 Å and 1 Mg at 2.02 Å, where Te had 1 Al at 2.62 Å, 2 Mg at 2.78 Å and 1 Ag at 2.81 Å (of which 1 Ag is now 4.31 Å away and 1 Mg is now 4.48 Å away), and lies 1.1 Å off the site, and one Mg atom has moved 0.9 Å away from the defect's site. At a charge of −1, it has 2 Mg at 1.89 Å, where Te had 1 Al at 2.62 Å, 2 Mg at 2.78 Å and 1 Ag at 2.81 Å (of which 1 Ag is now 3.28 Å away and 1 Al is now 3.54 Å away), and lies 1.6 Å off the site, and one Ag atom has moved 1.5 Å towards the defect's site.", "These energies put the crystal 6 meV per atom above its competing phases of other formulas, which is within the functional's error, so it is taken as level with them, which narrows the chemical potentials' range or fixes them.", "At a charge of 0 the defect can capture an electron from the conduction-band bottom, which frees 1.59 eV. The atoms then move, by 5.6 amu^½ Å in mass-weighted distance, and give 0.52 eV to phonons, so the emission peaks at 1.06 eV. Of that relaxation, 0.08 eV is the correction for the cell's size, mostly for the ions' polarisation beyond it. The motion and its forces are only those within the cell. By the forces that set off that motion, the phonons' mean energy is 26 meV, and so the Huang–Rhys factor is 20. That makes the band 0.28 eV wide at half its height in the cold, and 0.40 eV at 300 K. The two states' parabolas cross 0.54 eV up, which is the classical barrier to capture without light. Any error in HSE06's gap passes into these energies. This capture is at the level (0/−1), 1.09 eV above the valence-band top and 1.59 eV below the conduction-band bottom. That isn't among the levels above, since the state at a charge of 0 misses being stable by 0.32 eV where it comes nearest. In that state, with one unpaired electron and 70% of the atoms' spin on one Ag, one Al and two Te, it has 2 Mg at 1.92 Å, where Te had 1 Al at 2.62 Å, 2 Mg at 2.78 Å and 1 Ag at 2.81 Å (of which 1 Ag is now 3.45 Å away and 1 Al is now 3.67 Å away), and lies 1.4 Å off the site, and one Ag atom has moved 1.7 Å off its site. Stiff modes rule the phonons' mean energy, so the Huang–Rhys factor is a lower bound. In our tests in GaN, this method's emission peaks were 0.15 to 0.9 eV too low.", "At a charge of −3 at least one starting structure didn't settle, or rearranged the whole cell, and is left out.", "The size correction reaches 2.2 eV, so the energy at a charge of −3 is less sure. Only the nearest neighbours are listed, so longer bonds may be left out. HSE06 often makes so wide a gap too narrow, by a few tenths of an eV or, in the widest, by over 2 eV, so levels may lie further from one edge or both than is given, and one just inside the true gap may be missed. The edges' error also passes into the formation energies of charged states, and of those with a shallow or localised carrier."]}, "run_times": {"this_property": ["Our DFT code, r²SCAN single point, 2 runs (8 atoms): 10 s (36 k-points) and 26 s (147 k-points) on 4 vCPUs.", "Our DFT code, r²SCAN single point with band energies, 3 runs (8 atoms): from 5 s (75 k-points, bands at 4 k-points) to 17 s (36 k-points, bands at 39 k-points) on 4 vCPUs (Intel Xeon 6975P-C), summing to 30 s.", "Our DFT code, HSE06 single point with band energies (8 atoms, 75 k-points, bands at 3 k-points): 78 s on 16 vCPUs (AMD EPYC).", "Our DFT code, r²SCAN DFPT Γ-point phonons, permittivity and Born charges with their ground state (8 atoms, 75 k-points, 7×7×7 k-mesh for the density and further k-points of its own for the field's response): 43 s on 16 vCPUs (AMD EPYC).", "pydefect, finite-size charge corrections, 22 runs: 2 to 3 s each on 4 vCPUs (AMD EPYC), summing to 49 s.", "Its runs, timed or not, include those on the perfect crystal, and any on an element, but not those behind its hull of competing phases."]}}